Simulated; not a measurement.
{"formula": "ZrPdZn", "space_group": "P-62m", "property": "plasma frequency and Fermi velocity", "method": {"name": "r²SCAN", "program": "Our DFT code and BoltzTraP2 26.3.1", "known_error": "In our tests on 28 metals, its plasma frequencies missed the measured ones by 13% in the median and were mostly too high, most of all in the magnets Fe and FeSn, at 1.7 and 2.6 times the measured."}, "notes": ["BoltzTraP2 interpolated the bands from 294 irreducible k-points. The sums over the Fermi surface are at 300 K, without spin–orbit coupling. The plasma frequency is Drude's, unscreened. All electrons are taken to have one mean free path λ, which isn't calculated. Correlations that make electrons heavier are left out."], "structure": {"cell": {"a": 7.198, "c": 3.456}, "sites": [["Zr", "3f", 0.3975, 0, 0], ["Pd", "1a", 0, 0, 0], ["Pd", "2d", "1/3", "2/3", 0.5], ["Zn", "3g", 0.7314, 0, 0.5]], "relaxed_in": "r²SCAN", "starting_structure": "a calculated one from the Open Quantum Materials Database"}, "values": {"plasma_frequency_eV": 3.39, "rms_fermi_velocity_1e5_m_per_s": 3.6, "resistivity_times_mean_free_path_1e-16_ohm_m2": 16.4, "lowest_plasma_frequency_eV": 2.68, "highest_plasma_frequency_eV": 4.49, "resistivity_times_mean_free_path_along_best_axis_1e-16_ohm_m2": 10.2, "resistivity_times_mean_free_path_along_worst_axis_1e-16_ohm_m2": 23.5}, "ground_state": {"method": "r²SCAN", "program": "our DFT code", "energy_above_hull_meV_per_atom": 0, "magnetic_order": "none"}, "notes_on_the_results": {"notes": ["The plasma frequency is 2.68 eV in the ab plane and 4.49 along c, with a root mean square of 3.39. On their own k-mesh, these sums have 0.59 states per eV and atom at the Fermi level.", "The resistivity times λ is 23.5 × 10⁻¹⁶ Ω m² in the ab plane and 10.2 along c, with a harmonic mean of 16.4.", "The remaining notes are on the crystal's structure and ground state.", "An estimate puts this formula's other structure higher. It rests on a stored DFT result in VASP's r²SCAN, shifted by a fit to the scale of our DFT code's r²SCAN. Only the shift depends on a structure that a learned potential relaxed."]}, "run_times": {"this_property": ["Our DFT code, r²SCAN single point with band energies, 2 runs (9 atoms, 396 k-points): 38 s (bands at 64 k-points) and 48 s (bands at 120 k-points) on 4 vCPUs (Intel Xeon).", "Our DFT code, r²SCAN single point with band energies, 3 runs (9 atoms, 396 k-points): from 13 s (bands at 294 k-points) to 31 s (bands at 320 k-points) on 16 vCPUs (Intel Xeon), summing to 65 s.", "BoltzTraP2, band interpolation and Boltzmann transport, 3 runs (9 atoms, 6 bands): from 3 s (294 irreducible k-points) to 5 s (120 irreducible k-points) on 4 vCPUs (AMD EPYC), summing to 12 s.", "Together these used 24 vCPU-minutes."]}}